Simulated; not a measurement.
{"formula": "MgCrO4", "space_group": "C2/m", "property": "Seebeck coefficient against doping and temperature", "of": {"carriers": "holes"}, "method": {"name": "Boltzmann equation at a constant relaxation time, on r²SCAN's bands with spin–orbit coupling", "program": "The DFT code and BoltzTraP2 26.3.1", "known_error": "In our only tests with gaps over 1 eV in r²SCAN, on three oxides and TiCoSb, whose gaps reach 2.2 eV, it fell short of all 14 measured coefficients, typically by a third."}, "notes": ["BoltzTraP2 interpolated the bands from 77 k-points that symmetry leaves distinct, and misses further points near the edges by about 2 meV.", "Each mass is that of one parabolic band with as many holes and the same conductivity or Seebeck coefficient.", "The values without an axis are for grains of all orientations side by side. In so low a symmetry the axes are the conductivity's principal ones, which are found anew at each doping and temperature.", "While one sign of carrier conducts, the coefficient depends on how the relaxation time changes with energy, and not on its length. The second set of values has scattering in proportion to the density of states, which in doped crystals missed measurements by more, nearly always falling short, and sometimes had the wrong sign.", "Doping only moves the Fermi level in the static crystal's bands, which is crude at 10²¹ per cm³. Phonon drag and polarons are left out, and whether the crystal can be so doped or so heated isn't calculated.", "The remaining notes are on the crystal's structure and ground state.", "A real form can lie above another if it is made at high pressure or temperature. DFT can also misrank two forms, as r²SCAN puts rutile above anatase, and hcp Co above bcc.", "In a chromate or an alkali metal's vanadate, the gap in r²SCAN can be too wide, as four were by 15 to 23% in our tests."], "caution": "Some of these results are doubtful; see the notes after them.", "values": {"net_doping_per_cm3": [1e+18, 1e+19, 1e+20, 1e+21], "seebeck_coefficient_microvolt_per_K": {"300 K": [763, 564, 366, 165], "600 K": [804, 606, 407, 207], "900 K": [836, 638, 440, 241]}, "seebeck_coefficient_with_scattering_by_density_of_states_microvolt_per_K": {"300 K": [742, 544, 346, 152], "600 K": [794, 595, 397, 198], "900 K": [828, 629, 431, 232]}, "seebeck_coefficient_by_axis_microvolt_per_K": {"best conducting": {"300 K": [764, 566, 367, 164], "600 K": [791, 593, 394, 190], "900 K": [815, 616, 418, 217]}, "second": {"300 K": [746, 547, 349, 155], "600 K": [815, 617, 419, 224], "900 K": [856, 658, 459, 264]}, "third": {"300 K": [799, 600, 402, 203], "600 K": [860, 662, 463, 264], "900 K": [893, 695, 496, 296]}}, "conductivity_over_relaxation_time_1e18_per_ohm_m_s": {"300 K": [0.0042, 0.042, 0.42, 4.0], "600 K": [0.0031, 0.031, 0.3, 2.9], "900 K": [0.0024, 0.024, 0.23, 2.2]}, "conductivity_over_relaxation_time_by_axis_1e18_per_ohm_m_s": {"best conducting": {"300 K": [0.0088, 0.088, 0.88, 8.4], "600 K": [0.0061, 0.061, 0.61, 5.6], "900 K": [0.0043, 0.043, 0.43, 4.0]}, "second": {"300 K": [0.0029, 0.029, 0.28, 2.5], "600 K": [0.002, 0.02, 0.2, 1.9], "900 K": [0.0017, 0.017, 0.17, 1.6]}, "third": {"300 K": [0.00099, 0.0099, 0.099, 1.0], "600 K": [0.001, 0.01, 0.1, 1.0], "900 K": [0.001, 0.01, 0.1, 1.0]}}, "fermi_level_below_the_valence_band_top_eV": {"300 K": [-0.17, -0.12, -0.05, 0.01], "600 K": [-0.4, -0.28, -0.16, -0.03], "900 K": [-0.63, -0.46, -0.28, -0.09]}, "conductivity_mass_in_electron_masses": {"300 K": [6.7, 6.7, 6.7, 7.1], "600 K": [9.2, 9.2, 9.2, 9.9], "900 K": [12, 12, 12, 13]}, "seebeck_mass_in_electron_masses": {"300 K": [8.1, 8.1, 8.0, 7.0], "600 K": [5.5, 5.5, 5.5, 5.1], "900 K": [4.7, 4.7, 4.7, 4.5]}, "highest_power_factor_over_relaxation_time_1e10_W_per_m_K2_s": {"300 K": 11, "600 K": 12, "900 K": 13}, "doping_at_that_power_factor_per_cm3": {"300 K": 8e+20, "600 K": 1e+21, "900 K": 1e+21}, "seebeck_coefficient_at_that_power_factor_microvolt_per_K": {"300 K": 186, "600 K": 207, "900 K": 241}, "gap_of_these_bands_eV": 2.64}, "structure": {"cell": {"a": 9.92, "b": 9.125, "c": 6.743, "beta": 103.89}, "sites": [["Mg", "4g", 0, 0.1806, 0], ["Mg", "4i", 0.2043, 0, 0.3641], ["Cr", "4h", 0, 0.2551, 0.5], ["Cr", "4i", 0.2754, 0, 0.9108], ["O", "4i", 0.143, 0, 0.0373], ["O", "4i", 0.2135, 0, 0.6667], ["O", "8j", 0.0441, 0.1556, 0.3167], ["O", "8j", 0.133, 0.3533, 0.6038], ["O", "8j", 0.136, 0.3524, 0.0233]], "relaxed_in": "r²SCAN", "starting_structure": "a calculated one from the Materials Project"}, "ground_state": {"method": "r²SCAN", "program": "dft", "energy_above_hull_meV_per_atom": 14, "magnetic_order": "none"}, "notes_on_the_results": {"notes": ["The holes are so heavy that they may hop rather than move in bands, which the calculation assumes.", "The bands have a gap of 2.64 eV, against a gap of 2.64 eV without spin–orbit coupling.", "Within 0.3 eV of their top, the valence bands have maxima at Γ (one valley), at the zone-boundary point k = (1, 0, −0.5) (one valley, 0.01 eV lower), at the zone-boundary point k = (1, 0, −0.5) (one valley, 0.07 eV lower), at the zone-boundary point k = (1, 0, −0.5) (one valley, 0.19 eV lower) and further off at other points. Here k is in the reciprocal axes of the conventional cell. Valleys with a barrier of under 15 meV between them count as one.", "The highest power factor is sought among the dopings of 10¹⁷ to 10²¹ per cm³ that give the coefficient the carriers' own sign, and leave the Fermi level within 0.5 eV of the gap. At 600 and 900 K it is still rising at one of those limits.", "The remaining notes are on the crystal's structure and ground state.", "The crystal lies 14 meV per atom above another structure of this formula, one from the Materials Project in space group Cmcm."]}, "run_times": {"this_property": ["r²SCAN+SOC single point with band energies, 2 runs (24 atoms, 36 k-points): 31 s (bands at 44 k-points) and 35 s (bands at 61 k-points) on 16 vCPUs (AMD EPYC).", "BoltzTraP2, band interpolation and Boltzmann transport (24 atoms, 20 bands, 77 irreducible k-points): 5 s on 4 vCPUs (AMD EPYC).", "BoltzTraP2, band interpolation and search for valleys (24 atoms, 20 bands, 77 irreducible k-points): 2 s on 4 vCPUs (AMD EPYC).", "Together these used 18 vCPU-minutes."]}}